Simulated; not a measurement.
{"formula": "CuCo4S8", "space_group": "F-43m", "property": "magnetic ground state among collinear orders", "method": {"name": "r²SCAN", "program": "dft", "known_error": "On metals of V to Ni other than oxides and halides in our tests, it told rightly whether a magnet has a net moment or is an antiferromagnet in 82 of 96, made strong magnets' net moments 14% too large on average, and gave moments to 13 of 22 that have no magnetic order. Its competing phases and elements may have used any of our builds. Put on one zero, their energies agreed within 0.13 meV per atom in nine of ten, but about one magnetic run in fifty ended in another state."}, "values": {"magnetic_order": "none", "kind_of_order_is_decided_in_this_method": true, "net_moment_μB_per_formula_unit": 0.0}, "structure": {"cell": {"a": 9.368}, "sites": [["Cu", "4a", 0, 0, 0], ["Co", "16e", 0.3777, 0.3777, 0.3777], ["S", "16e", 0.1366, 0.1366, 0.1366], ["S", "16e", 0.6143, 0.6143, 0.6143]], "relaxed_in": "r²SCAN", "starting_structure": "a calculated one from the Alexandria database"}, "ground_state": {"method": "r²SCAN", "program": "dft", "energy_above_hull_meV_per_atom": 64}, "notes_on_the_results": {"notes": ["No lower state came from starting with parallel or opposed spins."]}}